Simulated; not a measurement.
{"conductor": "Mo (bcc)", "grain_boundary": "asymmetric 48.9° boundary (1 -4 0)/(-10 -2 7) (Σ51)", "guest": "C", "series": ["One C atom in each repeat of the asymmetric 48.9° boundary (1 -4 0)/(-10 -2 7) (Σ51) of Mo (bcc)"], "method_of_the_energies": "Plane-wave PAW DFT in our DFT code, at 0 K, without vibrations or spin–orbit coupling. The periodic cell has 257 atoms, and two boundaries about 17 Å apart, which an inversion makes alike. r²SCAN relaxed its atoms (to 0.015 eV/Å, on a coarser mesh, and without the program's test for saddles) and its third vector. The energies are single points on a mesh of 16 k-points in the whole zone, in a single layer along the normal, with a Gaussian smearing of 0.15 eV extrapolated to none, and with the search for lower electronic states on. Those in PBEsol and RPBE are on r²SCAN's structures, scaled evenly to each method's own bulk volume. The plane waves fade out smoothly around 540 eV in r²SCAN, 510 eV in PBEsol and 510 eV in RPBE. The segregation energy is the cost of moving the guest to the boundary from the perfect crystal, so a negative one favours the boundary. In the perfect crystal the guest has the lowest of 2 forms that r²SCAN relaxed, in holes that a learned potential proposed or in an atom's place. That cell is fixed, and has 144 sites and 64 k-points. Any of the host's atoms that are gained or lost count at the bulk's energy. The clean boundary has the same cutoffs and k-points.", "method_of_the_resistance": "Landauer transmission at zero bias between two semi-infinite perfect crystals, from plane-wave PAW DFT in our DFT code, in r²SCAN, PBEsol and LAK (the meta-GGA of Lebeda, Aschebrock and Kümmel), all on one structure. The junction's potential comes from a slab of 364 atoms, with about 15 Å or more of each crystal, k-points that span 38 Å or more, a Gaussian smearing of 0.1 eV and no search for lower electronic states. Each crystal's potential comes from a bulk run of its own. The plane waves fade out smoothly around 540 eV in r²SCAN, 510 eV in PBEsol and 570 eV in LAK. The conductance per area, G, is averaged over the electrons' energies at 300 K, with the atoms at rest, and is summed over 42 inequivalent k-points in r²SCAN, on a fixed mesh of 10×8. With G₁ and G₂ the perfect crystals' ballistic conductances, the specific resistance is 1/G − (1/G₁ + 1/G₂)/2, a formula that takes the arriving electrons' directions to be randomised. 1 fΩ m² is 10⁻¹⁵ Ω m². The junction is one boundary of the periodic cell, cut midway to the next on each side, and not relaxed again. The program's second, refined self-consistent run was left out.", "structure_found_by": "The clean boundary is the lowest that r²SCAN relaxed after a search on learned potentials. The learned potential PET-MAD relaxed one C atom in each of 209 of the boundary's holes, which gave 123 unlike sites that lie within 4 Å of its plane and beside a disturbed atom. This series takes that potential's three lowest, and others spread evenly over its ranks. This one was number 3 from the lowest, and r²SCAN relaxed it, with no annealing. The guests repeat with the cell.", "tests": "For three lone O and C atoms at such boundaries in Ru and Cu, finer meshes at the boundary changed the segregation energy by at most 0.025 eV (2.5%). A finer sum over k-points, with 15 Å of each crystal in place of 11, changed the added resistance by at most 3% of itself. Thicker grains weren't tested with a guest. Without one, grains about 1.7 times as thick changed the resistance by 7% in MoSi2, by 4% in Cu and by under 2% in seven other conductors. On 15 ordered grain boundaries in 11 conductors, 25 Å of each crystal in the slab changed the resistance by at most 0.5%. As a second code, SIESTA with TBtrans repeated 21 of our smaller general boundaries and faults in PBEsol, on the same structures and by the same formula. Of those, 9 had guests, and all were drawn at random. Our DFT code's whole resistance differed from SIESTA's by a median 0.9%, and by at most 19%.", "lab_check": "We found no usable measurement of what a known amount of an impurity adds to a boundary's resistance. On elemental metals' clean boundaries this method missed its lab check, as in earlier studies, since real polycrystals resisted up to several times as much. These energies haven't been compared with measurements.", "geometry": {"chosen": "At random, from the boundaries with unlike planes on the two sides that fit a small periodic cell, are turned by over 15° and lie over 10° from a symmetric one, leaving out those near Σ3 to Σ11. It stands for a general boundary, but isn't a draw from a real film's.", "lower grain": {"plane": "(1 -4 0)", "along_x": "[0 0 -1]"}, "upper grain": {"plane": "(-10 -2 7)", "along_x": "[-1 -2 -2]"}, "disorientation_deg": 48.9, "that_smallest_equivalent_rotation's_axis_from_the_boundary's_normal_deg": 46, "sigma": 51, "largest_strain_of_either_grain_in_the_plane_percent": 0.0, "r²SCAN_lattice_constants_A": [3.151, 3.151, 3.151]}, "guests_per_nm2": 0.81, "segregation_energy_eV": {"r²SCAN": -2.33, "PBEsol": -2.31, "RPBE": -2.13}, "resistance": {"r²SCAN": {"specific_resistance_fOhm_m2": 1.06, "conductance_per_fOhm_m2": 0.5317, "perfect_crystal's_ballistic_conductance_per_fOhm_m2": {"lower grain": 1.24, "upper grain": 1.18}, "percent_of_channels_reflected": {"lower grain": 57.2, "upper grain": 55.1}, "percent_that_must_reflect_for_want_of_a_channel_at_the_same_wavevector_of_this_cell": {"lower grain": 9.0, "upper grain": 4.0}, "change_in_the_resistance_on_every_other_k_point_percent": 0.2}, "PBEsol": {"specific_resistance_fOhm_m2": 1.01, "conductance_per_fOhm_m2": 0.5522, "perfect_crystal's_ballistic_conductance_per_fOhm_m2": {"lower grain": 1.28, "upper grain": 1.22}, "percent_of_channels_reflected": {"lower grain": 57.0, "upper grain": 54.8}, "percent_that_must_reflect_for_want_of_a_channel_at_the_same_wavevector_of_this_cell": {"lower grain": 9.0, "upper grain": 4.0}, "change_in_the_resistance_on_every_other_k_point_percent": 0.5}, "LAK": {"specific_resistance_fOhm_m2": 1.11, "conductance_per_fOhm_m2": 0.5091, "perfect_crystal's_ballistic_conductance_per_fOhm_m2": {"lower grain": 1.2, "upper grain": 1.14}, "percent_of_channels_reflected": {"lower grain": 57.4, "upper grain": 55.4}, "percent_that_must_reflect_for_want_of_a_channel_at_the_same_wavevector_of_this_cell": {"lower grain": 9.0, "upper grain": 4.0}, "change_in_the_resistance_on_every_other_k_point_percent": 0.3}}, "its_range_across_methods_as_percent_of_their_mean": 9.0, "resistivity_that_one_such_boundary_across_a_line_every_10_nm_would_add_uOhm_cm": {"r²SCAN": 10.6, "PBEsol": 10.1, "LAK": 11.1}, "the_clean_boundary": {"r²SCAN_energy_J_m2": 2.24, "specific_resistance_fOhm_m2": {"r²SCAN": 1.02, "PBEsol": 0.982, "LAK": 1.07}}, "added_resistance": {"fOhm_m2": {"r²SCAN": 0.037, "PBEsol": 0.031, "LAK": 0.042}, "as_percent_of_the_clean": {"r²SCAN": 3.7, "PBEsol": 3.1, "LAK": 3.9}, "agreement": "Every method has the resistance rise.", "fOhm_m2_on_every_other_k_point": {"r²SCAN": 0.033, "PBEsol": 0.024, "LAK": 0.039}}, "the_boundary": {"about": "In r²SCAN, against the perfect crystal with as many atoms. An atom is disturbed if its dozen or so nearest neighbours lie, as a root mean square, over 0.27 Å from their places on either side. Those counts, the distances and the holes are of the host's atoms alone. A guest's neighbours reach to 1.25 times its shortest bond to another element, allowing for the atoms' sizes.", "guests": [{"height_over_the_boundary's_plane_A": 0.5, "neighbours_A": [["Mo", 2.07], ["Mo", 2.09], ["Mo", 2.09], ["Mo", 2.16], ["Mo", 2.26], ["Mo", 2.37]], "Voronoi_volume_A3": 10.6, "Bader_charge_e": -1.53}], "the_guest_in_the_bulk": {"sort": "an added atom", "neighbours_A": [["Mo", 1.95], ["Mo", 1.95], ["Mo", 2.18], ["Mo", 2.18], ["Mo", 2.18], ["Mo", 2.18]], "Voronoi_volume_A3": 9.2, "Bader_charge_e": -1.56}, "farthest_that_a_host_atom_moved_A": 0.36, "with_the_guests": {"repeat's_area_A2": 122.8, "excess_volume_A3_per_A2": 0.28, "disturbed_atoms_per_nm2": 34.2, "thickness_of_their_layer_A": 6.2, "change_in_pairs_within_3.8_A_per_nm2": {"Mo–Mo": -9.0}, "shortest_distances_A": {"Mo–Mo": {"here": 2.43, "in_the_bulk": 2.73}}, "roomiest_hole's_distance_to_its_atoms_A": {"here": 2.19, "in_the_bulk": 1.76}}, "clean": {"repeat's_area_A2": 122.8, "excess_volume_A3_per_A2": 0.25, "disturbed_atoms_per_nm2": 34.2, "thickness_of_their_layer_A": 6.2, "change_in_pairs_within_3.8_A_per_nm2": {"Mo–Mo": -9.0}, "shortest_distances_A": {"Mo–Mo": {"here": 2.43, "in_the_bulk": 2.73}}, "roomiest_hole's_distance_to_its_atoms_A": {"here": 2.2, "in_the_bulk": 1.76}}}, "structure": {"repeat_in_the_plane_A": [[9.4523, 0.0, 0.0], [0.0, 12.991, 0.0]], "lower_crystal": {"fills_the_heights_below_A": 0.0, "vectors_A": [[-3.1508, 0.0, 0.0], [0.0, -12.991, 0.0], [1.5754, -4.9671, 0.3821]], "atoms_A": [["Mo", 5.514, 8.979, -0.191]]}, "atoms_between_A": [["Mo", 3.939, 4.011, 0.191], ["Mo", 7.089, 4.012, 0.199], ["Mo", 0.786, 4.009, 0.203], ["Mo", 8.662, 12.037, 0.564], ["Mo", 2.362, 12.036, 0.568], ["Mo", 5.512, 12.035, 0.575], ["Mo", 0.788, 7.07, 0.939], ["Mo", 3.94, 7.069, 0.948], ["Mo", 7.09, 7.063, 0.971], ["Mo", 2.362, 2.101, 1.339], ["Mo", 5.515, 2.1, 1.351], ["Mo", 8.662, 2.098, 1.363], ["Mo", 0.783, 10.13, 1.69], ["Mo", 3.934, 10.128, 1.701], ["Mo", 7.081, 10.122, 1.719], ["Mo", 2.364, 5.162, 2.085], ["Mo", 5.518, 5.155, 2.119], ["Mo", 8.664, 5.151, 2.132], ["Mo", 3.937, 0.188, 2.485], ["Mo", 7.086, 0.191, 2.492], ["Mo", 0.778, 0.19, 2.495], ["Mo", 2.369, 8.221, 2.854], ["Mo", 8.666, 8.212, 2.855], ["Mo", 5.519, 8.206, 2.878], ["Mo", 3.938, 3.25, 3.242], ["Mo", 7.091, 3.253, 3.265], ["Mo", 0.775, 3.244, 3.268], ["Mo", 8.65, 11.285, 3.598], ["Mo", 2.352, 11.285, 3.631], ["Mo", 5.502, 11.274, 3.636], ["Mo", 0.784, 6.309, 3.981], ["Mo", 3.959, 6.297, 4.004], ["Mo", 7.097, 6.292, 4.072], ["Mo", 2.341, 1.34, 4.388], ["Mo", 5.514, 1.335, 4.39], ["Mo", 8.656, 1.316, 4.437], ["Mo", 0.789, 9.384, 4.678], ["Mo", 3.928, 9.377, 4.738], ["Mo", 7.067, 9.355, 4.76], ["Mo", 2.373, 4.403, 5.067], ["Mo", 5.522, 4.422, 5.187], ["Mo", 8.654, 4.403, 5.224], ["Mo", 3.939, 12.421, 5.549], ["Mo", 7.062, 12.439, 5.551], ["Mo", 0.782, 12.428, 5.555], ["Mo", 2.426, 7.431, 5.853], ["Mo", 8.66, 7.454, 5.908], ["Mo", 5.552, 7.416, 5.967], ["Mo", 3.973, 2.452, 6.231], ["Mo", 7.076, 2.474, 6.252], ["Mo", 0.673, 2.466, 6.35], ["Mo", 8.597, 10.52, 6.517], ["Mo", 5.374, 10.492, 6.676], ["Mo", 2.338, 10.657, 6.757], ["Mo", 0.842, 5.64, 6.956], ["Mo", 3.994, 5.59, 7.116], ["Mo", 2.482, 0.591, 7.402], ["Mo", 7.178, 5.559, 7.477], ["Mo", 0.906, 8.655, 7.493], ["Mo", 5.506, 0.606, 7.536], ["Mo", 8.726, 0.411, 7.63], ["Mo", 3.925, 8.562, 7.724], ["Mo", 7.02, 8.579, 7.823], ["Mo", 2.405, 3.593, 7.833], ["Mo", 5.41, 3.585, 8.134], ["Mo", 6.793, 11.539, 8.423], ["Mo", 7.865, 2.637, 8.738], ["Mo", 9.261, 7.147, 9.093], ["Mo", 9.025, 10.34, 9.104], ["C", 7.178, 7.032, 9.186], ["Mo", 0.346, 4.525, 9.269], ["Mo", 0.98, 1.931, 9.372], ["Mo", 1.528, 12.249, 9.386], ["Mo", 2.587, 6.911, 9.436], ["Mo", 2.111, 9.628, 9.62], ["Mo", 4.151, 11.988, 9.71], ["Mo", 3.71, 1.617, 9.738], ["Mo", 5.267, 6.606, 9.925], ["Mo", 3.248, 4.344, 9.988], ["Mo", 4.802, 9.341, 10.024], ["Mo", 6.316, 1.181, 10.36], ["Mo", 5.851, 3.919, 10.578], ["Mo", 7.366, 8.826, 10.729], ["Mo", 6.879, 11.529, 10.863], ["Mo", 7.846, 6.054, 10.993], ["Mo", 8.912, 0.774, 11.14], ["Mo", 8.411, 3.442, 11.171], ["Mo", 0.06, 11.147, 11.435], ["Mo", 0.539, 8.439, 11.441], ["Mo", 1.072, 5.791, 11.573], ["Mo", 1.607, 3.089, 11.73], ["Mo", 2.153, 0.432, 11.774], ["Mo", 2.697, 10.765, 11.903], ["Mo", 3.205, 8.058, 11.985], ["Mo", 3.699, 5.461, 12.196], ["Mo", 4.24, 2.688, 12.324], ["Mo", 4.737, 0.072, 12.354], ["Mo", 5.262, 10.356, 12.524], ["Mo", 5.784, 7.692, 12.617], ["Mo", 6.306, 5.02, 12.88], ["Mo", 6.839, 2.299, 12.979], ["Mo", 7.364, 12.674, 13.11], ["Mo", 7.903, 9.948, 13.243], ["Mo", 8.414, 7.305, 13.324], ["Mo", 8.96, 4.611, 13.509], ["Mo", 0.034, 1.929, 13.607], ["Mo", 0.561, 12.274, 13.733], ["Mo", 1.096, 9.579, 13.848], ["Mo", 1.593, 6.924, 13.965], ["Mo", 2.132, 4.241, 14.111], ["Mo", 2.657, 1.561, 14.226], ["Mo", 3.185, 11.889, 14.329], ["Mo", 3.701, 9.216, 14.448], ["Mo", 4.216, 6.554, 14.6], ["Mo", 4.742, 3.867, 14.737], ["Mo", 5.267, 1.185, 14.867], ["Mo", 5.792, 11.513, 14.97], ["Mo", 6.313, 8.837, 15.093], ["Mo", 6.849, 6.165, 15.235], ["Mo", 7.377, 3.47, 15.393], ["Mo", 7.91, 0.803, 15.517], ["Mo", 8.429, 11.121, 15.629], ["Mo", 8.954, 8.451, 15.762], ["Mo", 0.028, 5.777, 15.883], ["Mo", 0.556, 3.095, 16.035], ["Mo", 1.087, 0.425, 16.15], ["Mo", 1.602, 10.745, 16.262], ["Mo", 2.125, 8.074, 16.388], ["Mo", 2.651, 5.395, 16.519]], "upper_crystal": {"fills_the_heights_above_A": 16.583, "vectors_A": [[9.4523, 0.0, 0.0], [0.0, 12.991, 0.0], [0.5251, -2.6746, 0.1274]], "atoms_A": [["Mo", 2.651, 5.395, 16.519]]}}, "run_times": ["relaxations of the guest in the boundary's holes, on the learned potential PET-MAD (257 atoms): 922 s on 32 vCPUs (AMD EPYC).", "r²SCAN relaxation of the boundary with its guest, in our DFT code (257 atoms): 21 s on one H200.", "r²SCAN single points of the grains' perfect crystals, in our DFT code, 2 runs (1 atoms): 8 to 14 s each on one H200.", "r²SCAN relaxation of the clean boundary, in our DFT code (255 atoms): 17 s on one H200.", "relaxations of the guest in the perfect crystal's holes, on the learned potential PET-MAD (145 atoms): 44 s on 32 vCPUs (AMD EPYC).", "r²SCAN relaxation of the guest in the perfect crystal, in our DFT code, 2 runs (144 to 145 atoms): 14 to 24 s each on one H200.", "r²SCAN single point of the perfect supercell, in our DFT code, 2 runs (144 atoms): 8 to 79 s each on one H200.", "r²SCAN single point of the guest in the perfect crystal, in our DFT code (145 atoms): 89 s on one H200.", "PBEsol relaxation of the bulk, in our DFT code (1 atoms): 7 s on 16 vCPUs (AMD EPYC).", "PBEsol single point of the guest in the perfect crystal, in our DFT code (145 atoms): 55 s on one H200.", "PBEsol single point of the perfect supercell, in our DFT code (144 atoms): 38 s on one H200.", "RPBE relaxation of the bulk, in our DFT code (1 atoms): 9 s on 16 vCPUs (AMD EPYC).", "RPBE single point of the guest in the perfect crystal, in our DFT code (145 atoms): 60 s on one H100.", "RPBE single point of the perfect supercell, in our DFT code (144 atoms): 38 s on one H200.", "r²SCAN single point of the bicrystal with its guests, in our DFT code (257 atoms): 137 s on one H200.", "PBEsol single point of the bicrystal with its guests, in our DFT code (257 atoms): 93 s on one H200.", "PBEsol single points of the grains' perfect crystals, in our DFT code (1 atoms): 10 s on one H200.", "RPBE single point of the bicrystal with its guests, in our DFT code (257 atoms): 78 s on one H200.", "RPBE single points of the grains' perfect crystals, in our DFT code (1 atoms): 11 s on one H200.", "r²SCAN single point of the bicrystal, in our DFT code (255 atoms): 132 s on one H200.", "PBEsol single point of the bicrystal, in our DFT code (255 atoms): 97 s on one H200.", "RPBE single point of the bicrystal, in our DFT code (255 atoms): 71 s on one H200.", "r²SCAN transmission in our DFT code, 2 runs (363 to 364 atoms): 369 to 380 s each on one H200.", "PBEsol transmission in our DFT code, 2 runs (363 to 364 atoms): 322 to 323 s each on one H200.", "LAK transmission in our DFT code, 2 runs (363 to 364 atoms): 389 to 395 s each on one H200.", "r²SCAN relaxation of the boundary with its guests taken out again, in our DFT code (255 atoms): 21 s on one H200."]}